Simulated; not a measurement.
{"formula": "C16H17NO5", "space_group": "P-1", "property": "spin–orbit splittings at the band edges", "method": {"name": "r²SCAN with spin–orbit coupling", "program": "dft", "known_error": "In our tests on 11 semiconductors with no atom heavier than tellurium, r²SCAN's split-off energies were typically 5% under the measured ones (in Carrier and Wei, arXiv:cond-mat/0403409), while its gaps are usually too narrow, and its spin splittings have had only one test against measurement (Sakano et al., arXiv:1205.3005)."}, "notes": ["The bands, and so the gap, were made self-consistent with spin–orbit coupling, with no atom moved.", "The crystal has an inversion, which with time reversal keeps every level twofold, so no band's spins are split.", "The remaining notes are on the crystal's structure and ground state.", "In a crystal of molecules, the gap in r²SCAN+rVV10 was typically 35 to 45% narrower than by G₀W₀ in our tests."], "structure": {"cell": {"a": 3.802, "b": 9.329, "c": 19.403, "alpha": 89.72, "beta": 80.72, "gamma": 88.41}, "sites": [["C", "2i", 0.0472, 0.3891, 0.1659], ["C", "2i", 0.0134, 0.6016, 0.9023], ["C", "2i", 0.0175, 0.7385, 0.7976], ["C", "2i", 0.1445, 0.7189, 0.9337], ["C", "2i", 0.1433, 0.8562, 0.8282], ["C", "2i", 0.2076, 0.1802, 0.5144], ["C", "2i", 0.2118, 0.3286, 0.5162], ["C", "2i", 0.2104, 0.8463, 0.8965], ["C", "2i", 0.3065, 0.1025, 0.5695], ["C", "2i", 0.3274, 0.8155, 0.0358], ["C", "2i", 0.3151, 0.3955, 0.573], ["C", "2i", 0.3598, 0.7657, 0.1086], ["C", "2i", 0.455, 0.5857, 0.3175], ["C", "2i", 0.4644, 0.9388, 0.3216], ["C", "2i", 0.4189, 0.1672, 0.6267], ["C", "2i", 0.4234, 0.3192, 0.6285], ["H", "2i", 0.0411, 0.4955, 0.0674], ["H", "2i", 0.148, 0.4799, 0.1907], ["H", "2i", 0.1702, 0.3442, 0.289], ["H", "2i", 0.2175, 0.1667, 0.2843], ["H", "2i", 0.1319, 0.1254, 0.4701], ["H", "2i", 0.1004, 0.7384, 0.1378], ["H", "2i", 0.1381, 0.3916, 0.4735], ["H", "2i", 0.1842, 0.7614, 0.6918], ["H", "2i", 0.1418, 0.908, 0.037], ["H", "2i", 0.1922, 0.9553, 0.7993], ["H", "2i", 0.3502, 0.7613, 0.264], ["H", "2i", 0.3056, 0.9867, 0.5692], ["H", "2i", 0.32, 0.9369, 0.9194], ["H", "2i", 0.3201, 0.5112, 0.5755], ["H", "2i", 0.4146, 0.1534, 0.9933], ["H", "2i", 0.4655, 0.8503, 0.1373], ["H", "2i", 0.5375, 0.6714, 0.1068], ["O", "2i", 0.1971, 0.6989, 0.0007], ["O", "2i", 0.3505, 0.641, 0.263], ["O", "2i", 0.3479, 0.8957, 0.2675], ["O", "2i", 0.4535, 0.454, 0.327], ["O", "2i", 0.481, 0.0697, 0.3342], ["N", "2i", -0.0486, 0.7473, 0.7256]], "relaxed_in": "r²SCAN+rVV10", "starting_structure": "a measured one from the Crystallography Open Database"}, "values": {"r²SCAN_gap_without_the_coupling_eV": 2.73, "r²SCAN_gap_with_the_coupling_eV": 2.73, "valence_top_at": "Γ", "conduction_bottom_at": "Γ", "valence_spin_splitting_meV": 0, "valence_spin_splitting_coefficient_α_eV_Å": 0, "conduction_spin_splitting_meV": 0, "conduction_spin_splitting_coefficient_α_eV_Å": 0}, "ground_state": {"method": "r²SCAN+rVV10", "program": "dft", "energy_above_hull_meV_per_atom": 167, "magnetic_order": "none"}, "notes_on_the_results": {"notes": ["Without the coupling, neither edge is a threefold level that lies clear of the other bands, so no split-off energy is given.", "The remaining notes are on the crystal's structure and ground state.", "Its volume ends 7% smaller than in the measured structure from which it began. The calculation leaves out thermal and zero-point expansion."]}, "run_times": {"this_property": ["r²SCAN single point, 2 runs (78 atoms): 13 s (16 k-points) and 39 s (56 k-points) on 16 vCPUs (Intel Xeon).", "r²SCAN single point with band energies, 2 runs (78 atoms, 16 k-points): 15 s (bands at 14 k-points) and 35 s (bands at 60 k-points) on 16 vCPUs (Intel Xeon).", "r²SCAN+SOC single point with band energies (78 atoms, 16 k-points, with a search for the band edges over many further k-points): 44 s on 16 vCPUs (Intel Xeon).", "Together these used 39 vCPU-minutes."]}}